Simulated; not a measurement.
{"property": "adsorption energy beyond DFT", "adsorbate": "Cl", "adsorbate_name": "chlorine atom", "adsorbate_formula": "Cl", "surface": "Mo(110), with half a layer of O in threefold hollows (2×1)", "series": ["Adsorption of single atoms on Mo(110), with half a layer of O in threefold hollows (2×1), changing the element", "Adsorption of Cl on metals with adsorbed O, changing the metal, with its usual cover of O", "Adsorption of Cl on the metals, nitrides and oxides that meet in selective deposition, changing the surface"], "definition": "The energy of the slab with one adsorbate, less those of the relaxed clean slab and the free adsorbate, so that a negative one means binding. It has no zero-point, thermal or spin–orbit term.", "slab": "The slab was cut from the bulk crystal, with 4 atomic layers. The lowest 2 are held at the bulk's places. Its cell has 64 Mo and 8 O, and one adsorbate on one side, which is 0.89 per nm².", "structures": "A value beyond DFT is from single points in our DFT code on r²SCAN+rVV10's lattice and structures, and not at its own minimum. The structure with the adsorbate is the lowest found in which it stays whole, from poses that learned potentials proposed. It is bonded to 3 Mo of the surface, in a hollow with no atom of the next layer beneath it.", "methods": {"RPA": "Exact exchange and the RPA's correlation on PBEsol's orbitals, with PAW, cutoffs of 570 eV for the orbitals and 200 eV for the response, and our DFT code's own corrections for that cutoff and for the mesh. It takes the whole slab, without spin, in a cell 22 Å high, with a shifted 2×2 mesh, and the free adsorbate in a box, spin-polarised, with 1 unpaired electron. The slab has Fermi–Dirac smearing of 0.1 eV.", "the functionals": "Plane-wave PAW DFT in our DFT code, with a dipole correction and Gaussian smearing of 0.2 eV, extrapolated to none. r²SCAN+rVV10 relaxed the slabs at a cutoff of 570 eV with a Γ-centred 3×3 mesh. rev-vdW-DF2, vdW-DF2 and RPBE each relaxed the lowest structure and its references again, with no search of its own (so a looser form may be lower in it) and with the slab scaled to its own lattice, at 510 eV (570 for vdW-DF2). VASP 6.6.1 repeated the main single points at 600 eV, from two starts of the spins and with a free moment. In at least one of VASP's single points the second start didn't finish, so the first was taken. The free adsorbate is in a box, at Γ with 0.01 eV of smearing. Our DFT code's cutoffs are the middle of a smooth edge, and its single points have its search for lower electronic states. The slab's runs have no spin, and that with the adsorbate was tested for a magnetic state."}, "known_errors": {"beyond DFT": "This sort of face and adsorbate is unchecked against measurements. Against 14 measured energies of H, O, I, CH₃, CO and NO on late transition metals, RPA erred by 0.12 eV (6%) on average, which met our marks; r²SCAN+rVV10 erred by 0.54 eV (27%) in the same cases. In tests of convergence alone, a finer mesh or a higher response cutoff moved the RPA by 0.01 eV (1%) on average.", "the functionals": "This sort of face wasn't checked against measurements. On others r²SCAN+rVV10 mostly bound small adsorbates too strongly, with mean errors of 23% for atoms, radicals and CO on bare metals, 31% for other molecules there and 41% on bare conducting compounds. Against the RPA on its own structures, on Cu, Ru, Mo and TiN, r²SCAN+rVV10 bound molecules more strongly by 0.42 eV on average (44%, in 38 cases), and atoms and radicals by 0.45 eV (12%, in 17). rev-vdW-DF2 did so by 21% and 13%. In 70 random cases, two searches that were at least as thorough as this one differed by over 0.05 eV in five (by up to 1.2 eV, or about 50%), and in a sixth only one of them found a minimum with the molecule whole. So a lower structure is missed in a few per cent or more. In 25 cases, 1.3 to 2 times the area moved the energy by 0.02 eV on average (1%), and 0.19 at most. On ten metallic faces two more held layers moved CO's and O's energies by 0.06 eV on average (2%), and by 0.13 at most."}, "notes": ["The pattern of O is borrowed from W(110)."], "adsorption_energy_eV": {"RPA": -3.39, "r²SCAN+rVV10": -3.97, "rev-vdW-DF2": -3.83, "vdW-DF2": -3.25, "RPBE": -3.22}, "agreement": "All the methods agree on the sign.", "structure": {"about": "In Å, from the slab's nearest atom, with z along the outward normal.", "cell_ang": [[10.891, 0.0, 0.0], [-3.63, 10.268, 0.0], [0.0, 0.0, 25.0]], "adsorbate": ["Cl -1.25 0.89 1.94"], "nearest_atoms_of_the_slab": ["Mo 0.00 0.00 0.00", "Mo -2.67 -0.02 0.01", "Mo -1.00 2.65 -0.03", "O 1.49 0.90 1.11", "O -4.14 0.93 1.08", "O 0.52 3.49 1.11", "O -3.18 -1.70 1.12", "Mo -3.60 2.55 -0.03", "Mo -1.75 -2.60 -0.01", "Mo 1.89 2.52 -0.03"]}, "run_times": ["the RPA on PBEsol's orbitals, in our DFT code, 2 runs (72 to 73 atoms): 182 to 186 s each on one H200.", "the RPA on PBEsol's orbitals, for the free adsorbate, in our DFT code (1 atoms): 16 s on one H200."]}